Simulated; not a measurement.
{"formula": "TbIrSi", "space_group": "Pnma", "property": "relaxed structure and formation energy", "method": {"name": "r²SCAN", "program": "our DFT code", "known_error": "On compounds of trivalent lanthanides with 4f in the core in our tests, it missed measured volumes by 1.5% and five formation enthalpies by 0.1 eV per atom on average. Its competing phases and elements may have used one too. Put on one zero, their energies agreed within 0.13 meV per atom in nine of ten, but about one magnetic run in fifty ended in another state."}, "notes": ["A learned potential took the relaxation's first steps, and DFT finished it. No distortion of lower symmetry was looked for, except any that an order of spins or orbitals brings, so the crystal may be unstable against one.", "The values with spin–orbit coupling rest on a further run, with no atom moved. All the others leave it out. The coupling's change in the states at the Fermi level is from a coarse mesh of k-points, which in our tests left it up to 0.06 per eV per atom off.", "The hull is built from a list of measured and predicted phases of these elements, in the same method. Most of those were relaxed by a learned potential and then loosely by DFT, which in a few left the potential's cell as it was.", "The states at the Fermi level are averaged over about 0.1 eV.", "The formation energy is relative to hcp Tb (taken without spin, though weak 5d moments would lower it by about 20 meV per atom), fcc Ir and diamond Si.", "Tb is calculated as trivalent, with its 4f electrons held in the core, so their moment and levels are left out. Its PAW file is pslibrary's, regenerated with an added f projector that was set by agreement with VASP.", "Holding 4f in the core leaves false steps in formation energy from one lanthanide to the next. The energy above the hull mostly cancels these steps. A frozen 4f shell overstates the lanthanides' contraction. In our r²SCAN tests against measured cells, insulators' volumes were typically 2% too large with Pr or Nd and 1 to 2% too small with Dy to Tm, against 0.5% too large with Y, La or Lu.", "Its values with spin–orbit coupling are our DFT code's without it, plus the changes that VASP finds in r²SCAN, since our DFT code can't add it with our PAW files that hold 4f electrons in the core."], "structure": {"cell": {"a": 6.906, "b": 4.248, "c": 7.348}, "sites": [["Tb", "4c", 0.0031, 0.25, 0.1858], ["Ir", "4c", 0.3459, 0.25, 0.9317], ["Si", "4c", 0.1988, 0.25, 0.6088]], "relaxed_in": "r²SCAN", "before_relaxation": {"source": "a calculated one from the Materials Project", "space_group": "Pnma", "cell": {"a": 6.908, "b": 4.249, "c": 7.358}, "sites": [["Tb", "4c", 0.0035, 0.25, 0.1858], ["Ir", "4c", 0.3452, 0.25, 0.9312], ["Si", "4c", 0.1985, 0.25, 0.6091]]}}, "values": {"formation_energy_eV_per_atom": -1.143, "energy_above_hull_meV_per_atom": 0, "band_gap_eV": 0.0, "states_at_fermi_level_per_eV_per_atom": 0.36, "unenhanced_sommerfeld_coefficient_mJ_per_K2_per_mol_of_atoms": 0.85, "density_g_per_cm3": 11.69, "volume_Å3_per_atom": 17.96, "magnetic_order_without_4f_moments": "none", "formation_energy_with_spin_orbit_eV_per_atom": -1.141, "band_gap_with_spin_orbit_eV": 0.0, "states_at_fermi_level_with_spin_orbit_per_eV_per_atom": 0.36, "dimensions_of_bonding": 3, "is_polar": false, "nearest_neighbours_Å": {"Ir–Si": 2.46, "Tb–Si": 2.96}, "neighbours": {"Tb": "5 Si (2 at 2.96, 2 at 3.01 and 1 at 3.02 Å), 6 Ir (2 at 2.98, 2 at 3.01 and 2 at 3.33 Å) and 4 Tb (2 at 3.46 and 2 at 3.58 Å) [1 more Si at 3.39 Å]", "Ir": "4 Si (1 at 2.46, 2 at 2.51 and 1 at 2.58 Å), 6 Tb (2 at 2.98, 2 at 3.01 and 2 at 3.33 Å) and 2 Ir at 3.17 Å", "Si": "4 Ir (1 at 2.46, 2 at 2.51 and 1 at 2.58 Å) and 5 Tb (2 at 2.96, 2 at 3.01 and 1 at 3.02 Å) [1 more Tb at 3.39 Å]"}, "shortest_distances_of_other_pairs_Å": {"Si–Si": 3.82}, "lowest_mixture_of_other_formulas": [{"formula": "Tb4Ir4Si3", "space_group": "C2/c", "share_of_atoms": 0.524, "formation_energy_eV_per_atom": -1.141, "structure_is_by_analogy": true}, {"formula": "Tb2IrSi2", "space_group": "C2/m", "share_of_atoms": 0.238, "formation_energy_eV_per_atom": -1.049, "structure_is_from": "Alexandria"}, {"formula": "TbIr2Si2", "space_group": "I4/mmm", "share_of_atoms": 0.238, "formation_energy_eV_per_atom": -1.186, "structure_is_from": "the Materials Project"}], "energy_above_that_mixture_meV_per_atom": -14}, "measured": ["The measured magnetic order is antiferromagnetic, by magnetic measurements, on a polycrystal, at low temperature (Duraj and Szytuła, Acta Physica Polonica A, 2013). The calculation holds the 4f electrons of Tb in the core, and so leaves out their moments.", "The measured Néel temperature is 32 K, by magnetic measurements, on a polycrystal (Duraj and Szytuła, Acta Physica Polonica A, 2013). The calculation holds the 4f electrons of Tb in the core, and so leaves out their moments.", "A real order can be non-collinear, or repeat over a longer distance than any of the few arrangements that are calculated.", "Measured: volume 17.88 Å³/atom (diffraction)."], "notes_on_the_results": {"notes": ["Learned potentials relaxed some other structures of this formula and put them higher, and DFT didn't calculate them. The nearest are in space groups P4/nmm and P2_13, and are estimated to lie about 75 and 75 meV per atom higher.", "The relaxed crystal is itself among the listed phases, one from the Materials Project, and the Materials Project or the COD lists a sample in its space group.", "No lower state came from starting with parallel spins."]}, "run_times": {"relaxation_and_ground_state": ["The learned potential PET-OMat, first guess at the structure, which DFT may not use (12 atoms): 9 s on 4 vCPUs (AMD EPYC).", "Our DFT code, r²SCAN single point, 5 runs (12 atoms): from 10 s (160 k-points, light settings) to 20 s (400 k-points) on 4 vCPUs (AMD EPYC), summing to 82 s.", "Our DFT code, r²SCAN relaxation (12 atoms, 200 k-points, 5 steps): 13 s on 16 vCPUs (AMD EPYC).", "Our DFT code, r²SCAN single point with band energies (12 atoms, 224 k-points, bands at 198 k-points): 14 s on 16 vCPUs (AMD EPYC)."]}}